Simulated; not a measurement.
{"formula": "FeP2O7", "space_group": "C2/m", "property": "refractive index and optical absorption", "method": {"name": "r²SCAN+U by independent particles, moved to HSE06's gap, without excitons, local fields, phonons or spin–orbit coupling", "program": "dft", "known_error": "We have no test on magnets, and in our tests on 54 other crystals with direct gaps over 1.2 eV, it missed the refractive index measured below the gap by 3% on average."}, "notes": ["The onsets share the error of HSE06's gap. In our tests on 44 magnetic insulators of 3d metals, HSE06 missed the measured gap, mostly an edge of absorption, by 0.7 eV on average, and was usually too wide.", "The remaining notes are on the crystal's structure and ground state.", "In our tests on oxides, the gap in r²SCAN with a U missed measured ones by 0.5 eV on average, and was about as often too wide as too narrow.", "r²SCAN+U can choose the wrong magnetic order, or give one to a crystal that really has none."], "caution": "Some of these results are doubtful; see the notes after them.", "structure": {"cell": {"a": 10.01, "b": 8.325, "c": 6.932, "beta": 119.51}, "sites": [["Fe", "4g", 0, 0.195, 0], ["P", "4i", 0.1838, 0, 0.4497], ["P", "4i", 0.2639, 0, 0.9267], ["O", "4i", 0.1397, 0, 0.9964], ["O", "4i", 0.1625, 0, 0.6613], ["O", "4i", 0.3575, 0, 0.5247], ["O", "8j", 0.1146, 0.1547, 0.3267], ["O", "8j", 0.1415, 0.3492, 0.0011]], "relaxed_in": "r²SCAN+U (U = 2.5 eV on Fe)", "starting_structure": "a calculated one from the Alexandria database"}, "values": {"refractive_index_at_long_wavelengths": 1.79, "electronic_permittivity": 3.19, "refractive_index_at_589_nm": 2.05, "refractive_index_at_589_nm_by_polarisation": {"at 12° from c": 1.76, "along b": 1.89, "at 42° from a": 2.46}, "birefringence_at_long_wavelengths": 0.224, "birefringence_at_589_nm": 0.7, "abbe_number": null, "onset_of_direct_absorption_at_1_per_μm_eV": 2.1, "onset_above_band_gap_eV": 0.07, "onset_of_direct_absorption_at_10_per_μm_eV": 3.5, "direct_absorption_at_589_nm_per_μm": 1.3, "efficiency_of_an_ideal_solar_cell_0.5_μm_thick_by_direct_absorption_percent": 19.7}, "ground_state": {"method": "r²SCAN+U", "program": "dft", "energy_above_hull_meV_per_atom": 127, "magnetic_order": "antiferromagnetic"}, "notes_on_the_results": {"notes": ["Every transition is moved up by 1.30 eV, which makes the least direct gap 2.05 eV, as in HSE06. The band gap in HSE06 is 2.02 eV, and without phonons nothing is absorbed between the two.", "The transition across r²SCAN+U's least direct gap is forbidden or nearly so: its Kane energy 2|p|²/m is under 0.01 eV. No transition at that point up to 3.0 eV higher has a mean Kane energy of 1 eV.", "Some polarisation reaches 1 per μm at 2.07 eV, and at 2.68 eV all of them do, a spread of 0.61 eV. The first polarisation lies at 46° from a and the last along b, 90° apart.", "Up to 9 eV, the mean ε₂, smoothed by 0.1 eV, has 5 peaks, of which the lowest in energy and the most prominent are 0.82 at 2.3 eV, 2.4 at 5.2 eV, 0.73 at 7.5 eV and 0.71 at 8.2 eV.", "Light of 589 nm lies above the direct gap, so the index there is the real part of a complex one, which we haven't tested and which can change fast with the wavelength. The mean index doesn't rise from 656 nm to 486, where it is 1.90 and 1.79, so it has no Abbe number.", "Sunlight (AM1.5G) offers 14.1 mA/cm² above the band gap of 2.02 eV, of which a film 500 nm thick on a mirror, with no reflection at its front, absorbs 12.4. With only the radiative loss of a perfect absorber with that gap, a film's efficiency would be 19.7%. That is as uncertain as the absorption near the edge.", "The shift exceeds the gap that it corrects, so the strength of the absorption near the edge is uncertain. Where that absorption is strong, the index is uncertain too, even at long wavelengths. In a magnet one shift for all transitions is crude, and those within an ion's own shell, which colour many such crystals, are missing.", "The remaining notes are on the crystal's structure and ground state.", "Another structure of this formula, one from the Materials Project in space group P2_1/c, lies 30 meV per atom below the crystal."]}, "run_times": {"this_property": ["HSE06 single point with band energies (40 atoms, 16 k-points, bands at 3 k-points, spin-polarised): 76 s on 16 vCPUs (AMD EPYC).", "r²SCAN+U single point with independent-particle optics (40 atoms, 72 k-points, 36-point k-mesh for the optics, 268 bands, k·p interpolation between the k-points, spin-polarised): 73 s on 16 vCPUs (AMD EPYC).", "r²SCAN+U single point with independent-particle optics (40 atoms, 72 k-points, 1 k-point for the optics, 70 empty bands, spin-polarised): 63 s on 16 vCPUs (AMD EPYC).", "Together these used 57 vCPU-minutes."]}}